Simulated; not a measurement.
{"formula": "La3Pd7Au2", "space_group": "R-3m", "property": "orbital make-up of the electronic states", "method": {"name": "r²SCAN, with Löwdin's projections of the states", "program": "our DFT code", "known_error": "In our tests on 61 crystals, our DFT code and VASP agreed within 0.05 eV on a centre and 1 point on a share nine times in ten, but another choice of orbitals often changes a share by 10 to 60% of itself, and typically moves a centre by 0.1 eV, or by 0.3 for an early metal's d and 0.7 for a metal's p."}, "notes": ["Our DFT code projects the states on free atoms' orbitals, made orthogonal by Löwdin's method, and our own script averages over energy, so counts and shares are approximate.", "A shell's centre is the mean energy of the middle 80% of its filled states, over all its element's atoms, and its marks are the means around their 10% and 90% points. Its count includes its share of the bonds, so a formally empty shell has one too.", "Energies are from the Fermi level, and states are counted down to −12 eV, or −17 for La 5d. A shell may have gaps between its marks, so its centre is a mean and needn't be a level. Weight in a distant band can pull a mark far out, and the centre too.", "Densities of states are of both spins, and are converged to about 5%, except beside narrow peaks and in dips. Those at the Fermi level are averaged over about 0.1 eV, so beside a steep edge they take in its tail.", "The rest of the states lies in shells that aren't named, such as most elements' outer s, or in no orbital, as between the atoms. Most metals' empty p shells aren't projected on, so their neighbours' counts and shares take in part of that weight.", "The d shell of La is wide enough to take in part of the neighbours' states, so its weight in the filled states and at the Fermi level can be too high.", "The f shell of La is empty in the free atom, so its count is mixed in from other states, and its weight in the filled states and at the Fermi level depends much on the projection.", "These states are calculated without spin–orbit coupling, which would split Au 5d."], "values": {"filled_shells": {"La 5d": {"electrons_per_atom": 2.0, "centre_eV": -2.92, "lower_mark_eV": -5.2, "upper_mark_eV": -0.5}, "La 4f": {"electrons_per_atom": 0.2, "centre_eV": -2.46, "lower_mark_eV": -4.6, "upper_mark_eV": -0.5}, "Pd 4d": {"electrons_per_atom": 9.3, "centre_eV": -2.97, "lower_mark_eV": -4.7, "upper_mark_eV": -1.4}, "Au 5d": {"electrons_per_atom": 9.6, "centre_eV": -4.82, "lower_mark_eV": -5.8, "upper_mark_eV": -2.7}}, "states_at_the_fermi_level_per_eV_per_atom": 0.49, "mean_states_per_eV_per_atom_in_ranges_from_the_fermi_level": {"−1.5 to 0 eV": 0.56, "−0.3 to 0 eV": 0.39, "0 to 0.3 eV": 0.42, "0 to 1.5 eV": 0.74}, "shares_at_the_fermi_level_percent": {"La 5d": 33, "Pd 4d": 23, "La 4f": 4, "Au 5d": 2, "the rest": 37}, "states_at_the_fermi_level_per_eV_per_atom_of_its_element": {"La 5d": 0.65, "La 4f": 0.077, "Pd 4d": 0.2, "Au 5d": 0.074}}, "structure": {"cell": {"a": 5.502, "c": 27.059}, "sites": [["La", "3a", 0, 0, 0], ["La", "6c", 0, 0, 0.1382], ["Pd", "3b", 0, 0, 0.5], ["Pd", "18h", 0.1653, 0.8347, 0.2484], ["Au", "6c", 0, 0, 0.3334]], "relaxed_in": "r²SCAN", "starting_structure": "a calculated one from the Alexandria database"}, "ground_state": {"method": "r²SCAN", "program": "our DFT code", "energy_above_hull_meV_per_atom": 47, "magnetic_order": "none"}, "notes_on_the_results": {"notes": ["Within 1.5 eV of the Fermi level the density of states, per eV and atom and averaged over about 0.1 eV, is highest (1.50) at the upper end of that range. Within 1.5 eV of the Fermi level it is lowest (0.33) at −0.25 eV."]}, "run_times": {"this_property": ["Our DFT code, r²SCAN single point with density of states (12 atoms, 8×8×8 k-mesh, 14×14×14 k-mesh for the density of states): 99 s on 16 vCPUs (Intel Xeon)."]}}